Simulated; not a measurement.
{"formula": "Sc4Au3Ge", "space_group": "R-3m", "property": "orbital make-up of the electronic states", "method": {"name": "r²SCAN, with Löwdin's projections of the states", "program": "our DFT code", "known_error": "In our tests on 61 crystals, our DFT code and VASP agreed within 0.05 eV on a centre and 1 point on a share nine times in ten, but another choice of orbitals often changes a share by 10 to 60% of itself, and typically moves a centre by 0.1 eV, or by 0.3 for an early metal's d and 0.7 for a metal's p."}, "notes": ["Our DFT code projects the states on free atoms' orbitals, made orthogonal by Löwdin's method, and our own script averages over energy, so counts and shares are approximate.", "A shell's centre is the mean energy of the middle 80% of its filled states, over all its element's atoms, and its marks are the means around their 10% and 90% points. Its count includes its share of the bonds, so a formally empty shell has one too.", "Energies are from the Fermi level, and states are counted down to −12 eV, or −17 for Sc 3d, Ge 4s and Ge 4p. A shell may have gaps between its marks, so its centre is a mean and needn't be a level. Weight in a distant band can pull a mark far out, and the centre too.", "Densities of states are of both spins, and are converged to about 5%, except beside narrow peaks and in dips. Those at the Fermi level are averaged over about 0.1 eV, so beside a steep edge they take in its tail.", "The rest of the states lies in shells that aren't named, such as most elements' outer s, or in no orbital, as between the atoms. Most metals' empty p shells aren't projected on, so their neighbours' counts and shares take in part of that weight.", "The d shell of Sc is wide enough to take in part of the neighbours' states, so its weight in the filled states and at the Fermi level can be too high.", "These states are calculated without spin–orbit coupling, which would split Au 5d."], "values": {"filled_shells": {"Sc 3d": {"electrons_per_atom": 1.9, "centre_eV": -2.37, "lower_mark_eV": -5.9, "upper_mark_eV": -0.2}, "Au 5d": {"electrons_per_atom": 9.6, "centre_eV": -5.18, "lower_mark_eV": -6.0, "upper_mark_eV": -4.0}, "Ge 4s": {"electrons_per_atom": 1.5, "centre_eV": -8.82, "lower_mark_eV": -9.6, "upper_mark_eV": -5.1}, "Ge 4p": {"electrons_per_atom": 3.5, "centre_eV": -2.64, "lower_mark_eV": -5.3, "upper_mark_eV": -1.1}}, "states_at_the_fermi_level_per_eV_per_atom": 0.5, "mean_states_per_eV_per_atom_in_ranges_from_the_fermi_level": {"−1.5 to 0 eV": 0.47, "−0.3 to 0 eV": 0.66, "0 to 0.3 eV": 0.5, "0 to 1.5 eV": 0.98}, "shares_at_the_fermi_level_percent": {"Sc 3d": 66, "Ge 4p": 6, "Au 5d": 6, "the rest": 22}, "states_at_the_fermi_level_per_eV_per_atom_of_its_element": {"Sc 3d": 0.66, "Au 5d": 0.074, "Ge 4s": 0.015, "Ge 4p": 0.23}}, "structure": {"cell": {"a": 4.752, "c": 23.733}, "sites": [["Sc", "6c", 0, 0, 0.1261], ["Sc", "6c", 0, 0, 0.3773], ["Au", "3a", 0, 0, 0], ["Au", "6c", 0, 0, 0.2595], ["Ge", "3b", 0, 0, 0.5]], "relaxed_in": "r²SCAN", "starting_structure": "a calculated one from the Alexandria database"}, "ground_state": {"method": "r²SCAN", "program": "our DFT code", "energy_above_hull_meV_per_atom": 57, "magnetic_order": "none"}, "notes_on_the_results": {"notes": ["Within 1.5 eV of the Fermi level the density of states, per eV and atom and averaged over about 0.1 eV, is highest (1.25) at +0.80 eV. Within 1.5 eV of the Fermi level it is lowest (0.21) at −1.25 eV."]}, "run_times": {"this_property": ["Our DFT code, r²SCAN single point with density of states (8 atoms, 9×9×9 k-mesh, 16×16×16 k-mesh for the density of states): 24 s on 16 vCPUs (AMD EPYC)."]}}